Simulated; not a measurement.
{"material": "amorphous SiO₂/largely crystalline HfO₂ with an oxide layer of 50% Dy and 50% Y", "family": "dipole layers between amorphous silica and largely crystalline hafnia", "design": {"dopant": "Dy", "codopant": "Y", "share": 50}, "added_cations_1e14_per_cm2": {"Dy": 3.63, "Y": 3.63}, "method": "Learned potentials made this structure. NEP89 quenched the two films, and PET-MAD relaxed them, and then, with every mass set to 25 u, melted the middle of the stack at 5000 K, held it at 3200 K for 4.5 ps, cooled it to 1400 K in 9 ps and then to 100 K, and relaxed it. r²SCAN in our DFT code at 500 eV (PAW, Γ point, dipole correction) then relaxed it for up to 12 steps, towards 0.12 eV/Å. Atoms tagged 0 stayed where the potentials put them, and those tagged 2 moved as one body. The undoped stacks' and crystalline oxides' values were calculated beforehand in our DFT code, with the same PAW files. A threshold shift is the vacuum step of a blank, which is the same stack with a layer of HfO₂, less this stack's. The learned potential is poor for open 4f shells, so it melted Y in place of Dy, and only the DFT relaxation tells the two apart. There Dy is trivalent, with its 4f electrons held in the core, so their levels are left out of the gap.", "check_against_measurements": "This method missed its check: for six elements, differences between mean shifts were 0.32 V off, where 0.25 was allowed and predicting no change gives 0.44. That supports a large change's direction, and not its size. The other quantities are unchecked. Measured with Dy alone, in other stacks: about −0.25 V from a 1 nm cap, of which an unknown share reached the interface (Van Elshocht et al., Journal of Vacuum Science and Technology B 27, 209, 2009). Measured with Y alone, in other stacks: −0.14 V for 0.1 nm of its oxide, and −0.22 V for 0.7 nm (Zheng et al., IEEE Transactions on Electron Devices, 2022).", "limits": "There is no silicon channel, gate metal or fixed charge, and the layer was put at the interface by hand. The potentials have no explicit long-range electrostatics. PET-MAD's energies favour large dipoles more than r²SCAN's do, so it probably exaggerates differences between layers. The slab's free faces can set its gap. The melt's height is fixed by an assumed volume for each oxide, which the added thickness mostly repeats.", "note": "This is one small glass. Its step scatters from glass to glass by 0.6 to 1.2 V, depending on the layer, so only the mean of many is a prediction. A state's shares are as our DFT code divides it among the atoms, and another division would give other shares.", "caution": "Some of these results are doubtful; see the notes after them.", "zero_of_the_shifts": "The blank only adds HfO₂ to HfO₂, which should shift nothing, yet its vacuum step lies 0.26 ± 0.05 V from that of the stack with no layer, for an unknown cause. So the zero of these shifts is unsure by about that much, and those from the blank were mostly more negative than the measured ones.", "threshold_shift_of_all_cells_V": {"mean": -0.301, "standard_error": 0.07, "cells": 128, "mean_from_the_stack_with_no_layer": -0.036}, "r2SCAN": {"vacuum_step_hafnia_less_silica_eV": -0.703, "slab_gap_eV": 4.52, "highest_filled_state_shares": {"O": 0.96, "Si": 0.0, "Hf": 0.04, "Dy": 0.0, "Y": 0.0}, "lowest_empty_state_shares": {"O": 0.56, "Si": 0.09, "Hf": 0.19, "Dy": 0.06, "Y": 0.09}, "threshold_shift_V": -1.3, "largest_force_left_eV_per_angstrom": 0.086, "dopants": {"Dy": {"effective_coordination_number": 5.87, "oxygen_bond_angstrom": 2.283, "share_of_its_oxygens_on_Si": 0.29, "share_of_its_oxygens_on_Hf": 0.79}, "Y": {"effective_coordination_number": 5.09, "oxygen_bond_angstrom": 2.242, "share_of_its_oxygens_on_Si": 0.56, "share_of_its_oxygens_on_Hf": 0.44}}, "Si_O_Si_bridges": 41, "oxygens_on_one_Si": 14, "O_O_bonds": 0}, "structure_from_the_learned_potentials": {"cell_angstrom": [10.5, 10.5, 30.0], "elements": "O O Si O Si Si Si O O O O Si O O O O O O O Si O Si O Si O Si Si O O Si O Si O O O O O Si O O Si O Si Si O O Si O O O O Si Si O O O Si O Si O O O O O O O O Si O Si Si O Hf O O Hf O Hf O O Hf O Hf O O O O O Hf Hf O O Hf O O O O Hf O O Hf O O O O O O O Hf Hf O O O O Hf O Hf O Hf Hf O O Hf Hf Hf O O Hf O O Hf O Hf O O O O Hf O Hf O O O O O Dy Y Y O O O O O Dy O O O Dy Dy O O O Y Y", "tags": "01110001101101101001010101101101101111000100010111111011000110001001110122111111122221211221121121211211112212212122222112221121222221112211212111111111111111111111", "positions_angstrom": [[1.367, 3.552, 9.384], [1.089, 5.56, 11.328], [7.003, 4.646, 9.9], [2.493, 9.296, 13.413], [2.68, 0.043, 7.589], [1.785, 3.06, 7.888], [7.221, 2.867, 6.273], [4.996, 9.439, 13.436], [8.952, 9.445, 11.29], [1.906, 1.447, 7.821], [6.687, 8.151, 11.455], [4.052, 5.7, 14.186], [5.672, 4.278, 8.976], [0.698, 7.942, 12.172], [3.948, 7.005, 13.196], [3.459, 10.0, 8.935], [0.6, 6.108, 13.96], [0.466, 3.497, 6.963], [2.461, 7.602, 8.915], [8.942, 2.495, 10.939], [6.526, 1.433, 5.872], [3.082, 7.059, 16.781], [8.234, 2.994, 7.625], [7.37, 9.479, 10.93], [9.153, 5.465, 6.895], [3.828, 8.544, 12.711], [8.944, 10.064, 14.841], [6.089, 9.77, 7.106], [6.652, 0.231, 11.72], [6.308, 10.463, 13.31], [8.081, 5.749, 9.214], [10.205, 10.251, 10.677], [9.896, 3.754, 10.874], [5.876, 3.805, 6.486], [9.596, 1.201, 10.203], [9.113, 6.27, 12.316], [4.145, 2.89, 12.41], [0.987, 3.992, 10.914], [10.291, 7.312, 8.208], [7.688, 7.738, 7.683], [4.943, 3.433, 7.796], [6.929, 6.173, 18.139], [8.811, 6.591, 8.016], [9.366, 3.856, 6.743], [3.839, 0.305, 6.441], [3.747, 8.551, 11.102], [5.399, 0.698, 6.838], [1.61, 3.118, 12.135], [6.544, 5.122, 11.372], [7.668, 3.573, 14.471], [1.528, 0.541, 16.977], [0.188, 6.414, 12.422], [8.926, 2.643, 14.128], [5.242, 8.067, 8.896], [7.527, 3.076, 10.368], [8.699, 2.217, 12.558], [3.756, 8.474, 9.467], [8.5, 3.417, 5.353], [6.584, 8.789, 8.273], [2.62, 2.03, 14.515], [4.01, 6.206, 15.72], [1.533, 9.385, 7.292], [3.312, 3.668, 7.586], [7.314, 9.8, 9.322], [7.641, 9.68, 13.936], [0.505, 9.265, 9.685], [5.182, 1.82, 8.028], [0.898, 9.316, 12.947], [8.876, 9.551, 16.341], [2.816, 3.06, 13.266], [1.046, 8.33, 8.471], [0.727, 0.047, 11.91], [8.454, 9.589, 23.112], [4.956, 0.525, 24.64], [10.224, 9.32, 19.022], [1.437, 0.09, 19.158], [1.445, 9.306, 20.959], [0.45, 5.095, 15.592], [5.059, 6.774, 20.341], [4.914, 1.58, 20.595], [10.215, 2.687, 20.531], [10.201, 5.457, 22.831], [1.449, 4.338, 23.116], [3.204, 0.201, 22.828], [3.202, 5.448, 22.822], [8.461, 9.308, 20.993], [10.204, 0.206, 22.82], [6.789, 3.953, 19.124], [8.453, 5.228, 19.345], [6.703, 6.924, 24.213], [1.451, 0.523, 24.641], [3.095, 9.389, 19.006], [3.17, 2.745, 20.553], [1.449, 2.965, 24.59], [3.176, 8.572, 16.331], [10.036, 3.961, 18.934], [4.948, 2.967, 24.594], [5.072, 5.147, 19.044], [3.201, 2.923, 22.634], [10.086, 1.33, 18.772], [6.707, 2.541, 20.544], [8.45, 5.777, 24.647], [1.404, 1.485, 20.658], [9.89, 6.657, 18.802], [4.976, 4.088, 17.117], [1.421, 4.031, 20.932], [10.202, 8.18, 22.634], [6.702, 8.178, 22.63], [6.685, 8.004, 20.522], [10.203, 6.927, 24.219], [4.953, 5.775, 24.636], [5.01, 9.277, 20.916], [10.204, 2.93, 22.633], [8.505, 4.043, 21.025], [3.203, 6.922, 24.209], [3.203, 8.174, 22.625], [10.204, 1.673, 24.214], [6.704, 0.206, 22.823], [6.704, 1.671, 24.218], [3.44, 2.817, 17.165], [6.91, 1.213, 18.912], [8.454, 0.523, 24.64], [1.452, 9.588, 23.112], [3.203, 1.672, 24.218], [10.244, 7.91, 20.469], [4.921, 4.109, 20.912], [8.452, 8.219, 24.586], [3.259, 8.016, 20.428], [4.952, 8.216, 24.584], [8.455, 2.965, 24.588], [4.952, 4.334, 23.115], [6.704, 5.453, 22.824], [8.453, 4.34, 23.118], [3.261, 4.073, 18.955], [2.886, 4.58, 14.009], [3.576, 6.67, 18.313], [1.455, 8.217, 24.585], [4.954, 9.588, 23.112], [9.226, 5.395, 16.464], [8.493, 0.054, 19.365], [1.455, 5.776, 24.642], [4.436, 1.112, 16.77], [6.698, 2.926, 22.637], [8.518, 1.487, 20.837], [10.274, 3.31, 14.721], [1.341, 5.316, 18.865], [7.154, 6.68, 12.914], [0.057, 1.974, 16.712], [8.297, 6.752, 20.693], [1.565, 6.393, 16.757], [9.035, 1.222, 14.991], [1.555, 6.863, 20.38], [7.069, 9.026, 18.803], [3.119, 0.015, 15.463], [7.307, 6.896, 15.232], [10.383, 9.572, 14.19], [1.523, 3.648, 16.822], [8.388, 7.555, 17.029], [4.957, 0.189, 18.858], [3.051, 1.608, 18.817], [5.532, 5.052, 13.968], [6.03, 1.352, 13.975], [6.164, 3.159, 12.679], [6.768, 4.968, 15.973]]}, "structure_after_r2SCAN": {"cell_angstrom": [10.5, 10.5, 30.0], "elements": "O O Si O Si Si Si O O O O Si O O O O O O O Si O Si O Si O Si Si O O Si O Si O O O O O Si O O Si O Si Si O O Si O O O O Si Si O O O Si O Si O O O O O O O O Si O Si Si O Hf O O Hf O Hf O O Hf O Hf O O O O O Hf Hf O O Hf O O O O Hf O O Hf O O O O O O O Hf Hf O O O O Hf O Hf O Hf Hf O O Hf Hf Hf O O Hf O O Hf O Hf O O O O Hf O Hf O O O O O Dy Y Y O O O O O Dy O O O Dy Dy O O O Y Y", "tags": "01110001101101101001010101101101101111000100010111111011000110001001110122111111122221211221121121211211112212212122222112221121222221112211212111111111111111111111", "positions_angstrom": [[1.367, 3.552, 9.384], [1.188, 5.535, 11.26], [7.03, 4.629, 9.857], [2.47, 9.189, 13.331], [2.68, 0.043, 7.589], [1.785, 3.06, 7.888], [7.221, 2.867, 6.273], [4.946, 9.515, 13.414], [8.945, 9.542, 11.286], [1.906, 1.447, 7.821], [6.694, 8.183, 11.453], [4.222, 5.655, 14.043], [5.672, 4.278, 8.976], [0.698, 7.934, 12.021], [4.106, 6.997, 13.111], [3.459, 10.0, 8.935], [0.608, 6.11, 13.819], [0.466, 3.497, 6.963], [2.461, 7.602, 8.915], [9.017, 2.465, 10.837], [6.526, 1.433, 5.872], [3.235, 6.947, 16.566], [8.234, 2.994, 7.625], [7.365, 9.513, 10.929], [9.153, 5.465, 6.895], [3.862, 8.523, 12.669], [8.952, 10.056, 14.796], [6.089, 9.77, 7.106], [6.609, 0.254, 11.696], [6.303, 10.498, 13.297], [8.081, 5.749, 9.214], [10.224, 10.28, 10.646], [9.957, 3.731, 10.934], [5.876, 3.805, 6.486], [9.697, 1.214, 10.054], [9.166, 6.244, 12.088], [4.249, 2.86, 12.237], [1.052, 3.963, 10.92], [10.291, 7.312, 8.208], [7.688, 7.738, 7.683], [4.943, 3.433, 7.796], [7.121, 5.992, 17.861], [8.811, 6.591, 8.016], [9.366, 3.856, 6.743], [3.839, 0.305, 6.441], [3.763, 8.567, 11.078], [5.399, 0.698, 6.838], [1.71, 3.066, 12.099], [6.573, 5.09, 11.314], [7.857, 3.554, 14.201], [1.637, 0.405, 16.584], [0.224, 6.402, 12.279], [9.083, 2.569, 13.924], [5.242, 8.067, 8.896], [7.6, 3.067, 10.292], [8.781, 2.022, 12.407], [3.756, 8.474, 9.467], [8.5, 3.417, 5.353], [6.584, 8.789, 8.273], [2.933, 2.107, 14.491], [4.234, 6.099, 15.584], [1.533, 9.385, 7.292], [3.312, 3.668, 7.586], [7.314, 9.8, 9.322], [7.616, 9.707, 13.923], [0.505, 9.265, 9.685], [5.182, 1.82, 8.028], [0.873, 9.257, 12.878], [8.873, 9.595, 16.313], [2.978, 3.066, 13.159], [1.046, 8.33, 8.471], [0.732, 0.047, 11.903], [8.7, 9.291, 22.68], [5.202, 0.227, 24.207], [10.46, 9.001, 18.569], [1.654, -0.172, 18.766], [1.65, 9.041, 20.533], [0.583, 4.989, 15.382], [5.288, 6.475, 20.001], [5.141, 1.315, 20.133], [10.437, 2.367, 20.134], [10.447, 5.159, 22.398], [1.695, 4.04, 22.684], [3.45, -0.097, 22.395], [3.448, 5.15, 22.389], [8.695, 9.02, 20.546], [10.45, -0.092, 22.387], [7.035, 3.679, 18.66], [8.715, 4.938, 18.91], [6.949, 6.626, 23.78], [1.697, 0.225, 24.208], [3.32, 9.164, 18.634], [3.391, 2.454, 20.118], [1.695, 2.667, 24.158], [3.364, 8.445, 16.085], [10.286, 3.609, 18.478], [5.194, 2.669, 24.162], [5.309, 4.878, 18.713], [3.447, 2.625, 22.202], [10.327, 1.027, 18.452], [6.956, 2.253, 20.098], [8.696, 5.479, 24.214], [1.649, 1.197, 20.292], [10.167, 6.355, 18.457], [5.195, 3.888, 16.715], [1.649, 3.75, 20.497], [10.448, 7.882, 22.201], [6.948, 7.88, 22.197], [6.922, 7.688, 20.108], [10.449, 6.629, 23.786], [5.199, 5.477, 24.203], [5.266, 8.992, 20.479], [10.45, 2.632, 22.2], [8.756, 3.749, 20.575], [3.449, 6.624, 23.777], [3.449, 7.876, 22.193], [10.45, 1.375, 23.782], [6.95, -0.092, 22.39], [6.95, 1.373, 23.785], [3.663, 2.636, 16.706], [7.144, 0.935, 18.478], [8.7, 0.226, 24.208], [1.698, 9.29, 22.679], [3.449, 1.374, 23.786], [10.487, 7.641, 20.072], [5.195, 3.816, 20.496], [8.698, 7.921, 24.153], [3.497, 7.744, 20.017], [5.198, 7.918, 24.151], [8.701, 2.667, 24.155], [5.198, 4.036, 22.683], [6.95, 5.155, 22.392], [8.699, 4.042, 22.685], [3.522, 3.828, 18.56], [2.998, 4.612, 13.819], [3.709, 6.499, 18.083], [1.701, 7.919, 24.152], [5.2, 9.29, 22.679], [9.338, 5.141, 16.28], [8.711, -0.246, 18.896], [1.701, 5.478, 24.209], [4.659, 0.902, 16.435], [6.944, 2.628, 22.204], [8.732, 1.184, 20.41], [10.468, 3.218, 14.433], [1.598, 5.039, 18.563], [7.245, 6.634, 12.805], [0.227, 1.954, 16.528], [8.532, 6.443, 20.286], [1.728, 6.294, 16.479], [9.136, 1.204, 14.873], [1.786, 6.592, 20.065], [7.297, 8.71, 18.382], [3.253, -0.128, 15.217], [7.53, 6.837, 15.045], [10.33, 9.444, 14.11], [1.73, 3.57, 16.523], [8.579, 7.455, 16.848], [5.169, -0.062, 18.433], [3.2, 1.378, 18.379], [5.678, 4.992, 13.798], [6.06, 1.401, 13.939], [6.275, 3.091, 12.531], [6.989, 4.861, 15.761]]}, "notes_on_the_results": {"known_limit": "Where our DFT code holds a lanthanide's 4f shell in the core, it uses pslibrary's PAW files with an added f projector. That projector was set by agreement with VASP, so a repeat in VASP isn't wholly independent. "}, "run_times": ["melt and quench of 2 cells with the learned potential PET-MAD, 64 runs (164 atoms): 2,441 to 5,552 s each on 4 vCPUs (AMD EPYC, Intel Xeon).", "r²SCAN relaxation in our DFT code, 128 runs (164 atoms): 108 to 2,228 s each on 16 vCPUs (AMD EPYC, Intel Xeon).", "HSE06 single point in our DFT code, 4 runs (164 atoms): 458 to 1,429 s each on 16 vCPUs (AMD EPYC, Intel Xeon)."]}